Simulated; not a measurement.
{"formula": "AuSb4Te7", "space_group": "P-3m1", "property": "Bader charges", "method": {"name": "r²SCAN+rVV10, with Bader's analysis of the density", "program": "our DFT code", "known_error": "In our tests on over 100 crystals, our DFT code's and VASP's mean charges of an element differed by 0.01 e in the median, and by about 0.3 e at most, in perchlorates, where our DFT code's match a calculation with all the electrons."}, "notes": ["Sites are numbered by element in the order of the structure's list, and are given only where an element's atoms differ by 0.05 e or more.", "A Bader charge is not an oxidation state: in a salt it's usually smaller, and in an alloy it also counts how the atoms share the space.", "Our own script averages the atoms' charges, and gives any maximum of the density on a bond between two like atoms of a non-metal or metalloid to those atoms.", "Electrons between the atoms, as in an electride, count as an atom's unless the density has a maximum there.", "The values leave out spin–orbit coupling."], "structure": {"cell": {"a": 4.256, "c": 23.695}, "sites": [["Au", "1a", 0, 0, 0], ["Sb", "2d", "1/3", "2/3", 0.1459], ["Sb", "2d", "1/3", "2/3", 0.416], ["Te", "1b", 0, 0, 0.5], ["Te", "2c", 0, 0, 0.2182], ["Te", "2d", "1/3", "2/3", 0.6563], ["Te", "2d", "1/3", "2/3", 0.935]], "relaxed_in": "r²SCAN+rVV10", "starting_structure": "a calculated one from the Alexandria database"}, "values": {"mean_charges_e": {"Au": -0.18, "Sb": 0.57, "Te": -0.3}, "charges_of_unlike_sites_e": {"Te1": -0.49, "Te2": -0.32, "Te3": -0.34, "Te4": -0.14}, "mean_basin_volumes_Å3": {"Au": 23.0, "Sb": 25.5, "Te": 35.3}}, "ground_state": {"method": "r²SCAN+rVV10", "program": "our DFT code", "energy_above_hull_meV_per_atom": 22, "magnetic_order": "none"}, "run_times": {"this_property": ["Our DFT code, r²SCAN+rVV10 single point with Bader charges (12 atoms, 288 k-points): 15 s on 16 vCPUs (AMD EPYC)."]}}